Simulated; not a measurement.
{"material": "Cmcm BaPd(010) on I4/mcm Mo₅Si₃(110)", "family": "joints between two conductors", "design": {"substrate": "Mo5Si3", "film": "BaPd", "fit": 1}, "method": "One abrupt interface between two stoichiometric slabs in vacuum, at 0 K, with the film strained to the substrate. Indices are on the axes of each space group's standard setting. Each crystal was relaxed beforehand in r²SCAN+rVV10 in VASP. The learned potential PET-MAD ranked its faces and endings, and with D3 chose the arrangement, and but for magnetic metals and some other magnets set the film's thinning and inner displacements and each slab's far face, which DFT holds as they are. r²SCAN+rVV10 in our DFT code (PAW, 480 eV, dipole correction) relaxed up to 6 Å on each side of the interface, and the same atoms of each slab alone, for up to three pairs of endings. The values are those of the pair with the highest work of separation less the cost of its two cuts, which is the potential's less what the bare slabs gain in DFT.", "check_against_measurements": {"summary": "The works were compared with published values for 30 pairs. The 6 pairs of solid elements, whose values rest on estimated surface energies, were 0.27 J/m² off (root mean square), but the 24 of a metal on a carbide, nitride or boride, mostly measured as liquid drops and then raised by 28% (the median by which the solid metals' calculated surface energies exceed their liquids' measured surface tensions), were 1.3 J/m² too high on average, and their differences hardly beat predicting none (1.15 against 1.26 J/m²). The work functions of 41 faces, nearly all of elements, were 0.31 eV off, and 0.11 eV too low on average. Works between other compounds, and the distance, are unchecked. About a fifth of the library was added after this comparison: most of its magnets, ordered alloys and semimetals, every crystal of over 24 atoms, and those with Pr, Nd or a noble gas.", "properties": {"work of separation": {"bar": "missed, with an error in a change of 1.18 J/m², against a bar of 0.45 and 1.44 for predicting no change", "least_change_taken_as_resolved": "1.45 J/m²"}, "contact potential": {"bar": "missed, with an error in a change of 0.41 eV, against a bar of 0.30 and 0.82 for predicting no change", "least_change_taken_as_resolved": "0.45 eV"}}}, "warnings": ["Nothing tests how far the two crystals would react in time, or whether this interface could be grown. Other faces, endings or oxygen contents can give very different values."], "caution": "Some of these results are doubtful; see the notes after them.", "substrate": {"formula": "Mo5Si3", "space_group": "I4/mcm", "lattice_lengths_A": [9.634, 9.634, 4.892], "face": "(110)", "cells_in_the_ending": 1, "outer_planes_before_relaxing": "Si, Mo₂Si at 1.0 Å, Mo₂ at 2.0 Å (the cut goes through a plane of Si₂, and leaves it partly filled, with Si)", "on_the_relaxed_bare_face": "each element's outermost atom lies at a depth of 0.0 Å for Si and 1.0 Å for Mo", "bare_work_function_eV": 4.89}, "film": {"formula": "BaPd", "space_group": "Cmcm", "lattice_lengths_A": [4.395, 11.812, 4.611], "face": "(010)", "cells_in_the_ending": 1, "outer_planes_before_relaxing": "Ba, Pd at 0.8 Å, Pd at 2.5 Å", "on_the_relaxed_bare_face": "each element's outermost atom lies at a depth of 0.0 Å for Ba and 1.0 Å for Pd", "note": "The lattice lengths are the unstrained crystal's, and the bare levels the strained film's.", "bare_work_function_eV": 2.14}, "fit": "5 cells of BaPd(010) on 3 of Mo₅Si₃(110), with [102] along [1-13], in 100.0 Å² and 136 atoms; the film is strained by +1.7% and −2.9% in the plane and +1.0% along its normal", "values": {"work_of_separation_J_per_m2": 1.9, "shortest_distance_across_A": 2.42, "contact_potential_eV": -2.75}, "standard_errors": {}, "definitions": {"work_of_separation_J_per_m2": "The energy to part the interface into two relaxed slabs, with the film still strained.", "shortest_distance_across_A": "The shortest distance between an atom of the substrate and one of the film.", "contact_potential_eV": "The film's work function less the substrate's, on the bare faces that join."}, "search": ["the learned potential PET-MAD, with D3's dispersion, relaxed 32 placings of 3 pairs of endings, and has a work of separation of 2.08 J/m² for this one", "Mo₅Si₃ ends, before relaxing and in one cell of its face, in Si, Mo₂Si at 1.0 Å, Mo₂ at 2.0 Å (the cut goes through a plane of Si₂, and leaves it partly filled, with Si)", "BaPd ends, before relaxing and in one cell of its face, in Ba, Pd at 0.8 Å, Pd at 2.5 Å"], "other_endings": ["in the same DFT with Mo₅Si₃ ending in Mo₂Si, Mo₂ at 1.0 Å, Mo₂Si₂ at 2.4 Å, which ranks 0.17 J/m² behind: contact potential −2.44 eV and work of separation 1.65 J/m², with a bare work function of 4.57 eV for Mo₅Si₃ and Pd–Si nearest across (its joined cell's furthest atom, of Pd, moved 2.28 Å; less sure, for a rearranged joined cell and a slab that may have changed form)", "in the same DFT with Mo₅Si₃ ending in Si₂, Mo₂Si at 1.0 Å, Mo₂ at 2.0 Å, which ranks 0.22 J/m² behind: contact potential −2.75 eV and work of separation 1.58 J/m², with a bare work function of 4.89 eV for Mo₅Si₃ and Pd–Si nearest across (its joined cell's furthest atom, of Pd, moved 1.62 Å; less sure, for a rearranged joined cell and a slab that may have changed form)"], "bonding": "shortest distance across 2.42 Å (Pd–Si, the film's atom first); contacts within 1.17 times their covalent radii and 0.7 Å of both atoms' shortest: Pd–Si 5.0 per nm² at 2.42–2.88 Å, Pd–Mo 4.0 per nm² at 2.71–2.93 Å, Ba–Si 5.0 per nm² at 2.98–3.23 Å, Ba–Mo 5.0 per nm² at 3.33–3.88 Å", "structure": {"cell_A": [[7.338, 6.812, 0.0], [-7.338, 6.812, 0.0], [0.0, 0.0, 38.4]], "symbols": "Si Mo Mo Si Mo Mo Mo Mo Si Si Mo Mo Si Mo Mo Si Si Mo Mo Si Mo Mo Mo Mo Si Si Mo Mo Si Mo Mo Si Si Mo Mo Si Mo Mo Mo Mo Si Si Mo Mo Si Mo Mo Si Si Mo Mo Si Mo Mo Mo Mo Si Si Mo Mo Si Mo Mo Si Si Mo Mo Si Mo Mo Mo Mo Si Si Mo Mo Si Mo Mo Si Si Mo Mo Si Mo Mo Mo Mo Si Si Mo Mo Si Mo Mo Si Ba Pd Pd Ba Ba Pd Pd Ba Ba Pd Pd Ba Ba Pd Pd Ba Ba Pd Pd Ba Ba Pd Pd Ba Ba Pd Pd Ba Ba Pd Pd Ba Ba Pd Pd Ba Ba Pd Pd Ba", "substrate_atoms": 96, "positions_from_the_learned_potential_A": [[-3.67, 6.81, 7.11], [-0.02, 11.58, 8.06], [0.03, 8.86, 8.06], [2.46, 10.21, 8.0], [2.55, 7.83, 8.98], [-4.99, 5.79, 8.98], [1.23, 10.21, 10.36], [-1.23, 10.23, 10.37], [-0.03, 12.52, 10.37], [0.03, 7.92, 10.37], [-4.89, 5.81, 11.71], [2.44, 7.81, 11.71], [2.45, 10.22, 12.63], [-0.0, 8.86, 12.75], [0.0, 11.58, 12.75], [-6.12, 6.81, 13.76], [-3.67, 6.81, 13.76], [-4.89, 4.76, 14.76], [2.45, 8.86, 14.76], [-0.0, 10.23, 14.86], [-0.0, 7.83, 15.79], [0.01, 12.63, 15.81], [-1.22, 10.21, 17.13], [1.21, 10.22, 17.13], [-4.92, 5.68, 17.17], [2.47, 7.89, 17.12], [-0.09, 12.63, 18.54], [0.07, 7.83, 18.57], [-0.02, 10.27, 19.46], [2.45, 8.9, 19.38], [-4.93, 4.74, 19.53], [-1.15, 6.69, 20.5], [6.11, 6.81, 7.11], [2.42, 4.76, 8.06], [-4.86, 8.86, 8.06], [-2.44, 10.21, 8.0], [-2.35, 7.83, 8.98], [4.8, 5.79, 8.98], [-3.66, 10.21, 10.36], [1.21, 3.41, 10.37], [2.42, 5.7, 10.37], [-4.86, 7.92, 10.37], [4.89, 5.81, 11.71], [-2.45, 7.81, 11.71], [-2.45, 10.22, 12.63], [-4.89, 8.86, 12.75], [2.45, 4.76, 12.75], [3.67, 6.81, 13.76], [6.12, 6.81, 13.76], [4.89, 4.76, 14.76], [-2.45, 8.86, 14.76], [2.45, 3.39, 14.85], [-4.9, 7.81, 15.81], [2.45, 5.79, 15.79], [1.23, 3.41, 17.11], [3.66, 3.41, 17.12], [4.86, 5.72, 17.14], [-2.42, 7.91, 17.14], [2.38, 5.8, 18.58], [-4.79, 7.79, 18.54], [2.47, 3.34, 19.43], [-2.35, 8.85, 19.46], [4.81, 4.76, 19.45], [-6.11, 6.83, 20.46], [1.22, 6.81, 7.11], [-2.47, 4.76, 8.06], [4.92, 8.86, 8.06], [0.01, 3.4, 8.0], [0.1, 1.02, 8.98], [-0.1, 5.79, 8.98], [-1.21, 3.4, 10.36], [3.66, 10.23, 10.37], [-2.47, 5.7, 10.37], [4.92, 7.92, 10.37], [0.0, 5.81, 11.71], [-0.0, 1.0, 11.71], [0.0, 3.41, 12.63], [4.89, 8.86, 12.75], [-2.45, 4.76, 12.75], [-1.22, 6.81, 13.76], [1.22, 6.81, 13.76], [0.0, 4.76, 14.76], [-0.0, 2.05, 14.76], [-2.45, 3.4, 14.83], [4.9, 7.82, 15.8], [-2.45, 5.8, 15.8], [3.67, 10.2, 17.08], [-1.23, 3.42, 17.08], [-0.03, 5.73, 17.12], [0.02, 1.13, 17.17], [-2.55, 5.82, 18.58], [4.99, 7.8, 18.6], [-2.45, 3.41, 19.31], [0.03, 2.06, 19.51], [0.01, 4.71, 19.38], [3.6, 6.91, 20.53], [-0.96, 6.0, 31.29], [-2.42, 3.28, 30.31], [-0.22, 3.97, 28.79], [-3.16, 5.32, 27.95], [-0.22, 3.92, 25.4], [-3.15, 5.35, 24.58], [-0.92, 6.1, 22.84], [-3.73, 7.51, 22.23], [1.98, 11.45, 31.29], [0.51, 8.73, 30.31], [2.71, 9.41, 28.79], [-0.23, 10.77, 27.95], [2.7, 9.48, 25.37], [-0.23, 10.76, 24.55], [1.99, 11.76, 22.36], [6.24, 5.93, 22.2], [-2.42, 10.09, 31.29], [-3.89, 7.36, 30.31], [-1.69, 8.05, 28.79], [2.71, 2.6, 27.95], [-1.7, 8.1, 25.35], [2.61, 2.59, 24.6], [-2.36, 10.13, 21.94], [1.87, 4.62, 22.23], [0.51, 1.92, 31.29], [6.38, 6.0, 30.31], [-6.1, 6.69, 28.79], [5.64, 8.05, 27.95], [-6.09, 6.67, 25.22], [5.69, 8.05, 24.58], [0.53, 1.66, 22.4], [-2.4, 3.29, 22.27], [3.45, 7.37, 31.29], [1.98, 4.64, 30.31], [4.18, 5.33, 28.79], [1.24, 6.68, 27.95], [4.19, 5.26, 25.36], [1.24, 6.7, 24.66], [3.45, 7.31, 22.93], [0.67, 8.79, 22.21]], "relaxed_positions_A": [[-3.67, 6.81, 7.11], [-0.02, 11.58, 8.06], [0.03, 8.86, 8.06], [2.46, 10.21, 8.0], [2.55, 7.83, 8.98], [-4.99, 5.79, 8.98], [1.23, 10.21, 10.36], [-1.23, 10.23, 10.37], [-0.03, 12.52, 10.37], [0.03, 7.92, 10.37], [-4.89, 5.81, 11.71], [2.44, 7.81, 11.71], [2.45, 10.22, 12.63], [0.0, 8.86, 12.75], [0.0, 11.58, 12.75], [-6.12, 6.81, 13.76], [-3.67, 6.81, 13.76], [-4.89, 4.76, 14.76], [2.45, 8.86, 14.76], [-0.01, 10.23, 14.88], [-0.0, 7.82, 15.81], [0.0, 12.63, 15.82], [-1.21, 10.21, 17.18], [1.2, 10.22, 17.15], [-4.91, 5.67, 17.16], [2.44, 7.9, 17.12], [-0.07, 12.64, 18.56], [0.05, 7.81, 18.56], [-0.03, 10.28, 19.54], [2.46, 8.94, 19.35], [-4.91, 4.74, 19.52], [-1.15, 6.66, 20.55], [6.11, 6.81, 7.11], [2.42, 4.76, 8.06], [-4.86, 8.86, 8.06], [-2.44, 10.21, 8.0], [-2.35, 7.83, 8.98], [4.8, 5.79, 8.98], [-3.66, 10.21, 10.36], [1.21, 3.41, 10.37], [2.42, 5.7, 10.37], [-4.86, 7.92, 10.37], [4.89, 5.81, 11.71], [-2.45, 7.81, 11.71], [-2.45, 10.22, 12.63], [-4.89, 8.86, 12.75], [2.45, 4.76, 12.75], [3.67, 6.81, 13.76], [6.12, 6.81, 13.76], [4.89, 4.76, 14.76], [-2.45, 8.86, 14.76], [2.45, 3.4, 14.87], [-4.9, 7.81, 15.81], [2.45, 5.8, 15.81], [1.25, 3.39, 17.14], [3.66, 3.42, 17.15], [4.88, 5.7, 17.14], [-2.42, 7.92, 17.12], [2.39, 5.82, 18.57], [-4.79, 7.78, 18.54], [2.48, 3.35, 19.47], [-2.36, 8.86, 19.44], [4.8, 4.75, 19.46], [-6.07, 6.82, 20.48], [1.22, 6.81, 7.11], [-2.47, 4.76, 8.06], [4.92, 8.86, 8.06], [0.01, 3.4, 8.0], [0.1, 1.02, 8.98], [-0.1, 5.79, 8.98], [-1.21, 3.4, 10.36], [3.66, 10.23, 10.37], [-2.47, 5.7, 10.37], [4.92, 7.92, 10.37], [0.0, 5.81, 11.71], [-0.0, 1.0, 11.71], [0.0, 3.41, 12.63], [4.89, 8.86, 12.75], [-2.45, 4.76, 12.75], [-1.22, 6.81, 13.76], [1.22, 6.81, 13.76], [0.0, 4.76, 14.76], [0.0, 2.05, 14.76], [-2.45, 3.4, 14.85], [4.9, 7.83, 15.82], [-2.45, 5.79, 15.82], [3.67, 10.19, 17.11], [-1.23, 3.43, 17.11], [0.01, 5.72, 17.12], [0.02, 1.13, 17.16], [-2.54, 5.84, 18.58], [4.99, 7.78, 18.6], [-2.44, 3.41, 19.36], [0.04, 2.06, 19.51], [0.0, 4.69, 19.36], [3.6, 6.95, 20.57], [-1.05, 5.99, 31.41], [-2.52, 3.26, 30.43], [-0.32, 3.95, 28.91], [-3.26, 5.31, 28.07], [-0.33, 3.95, 25.54], [-3.3, 5.37, 24.52], [-0.97, 6.17, 22.92], [-3.69, 7.74, 22.3], [1.88, 11.44, 31.41], [0.42, 8.71, 30.43], [2.61, 9.4, 28.91], [-0.32, 10.76, 28.07], [2.62, 9.46, 25.52], [-0.35, 10.7, 24.53], [2.01, 12.01, 22.3], [6.23, 6.06, 22.28], [-2.52, 10.08, 31.41], [-3.98, 7.35, 30.43], [-1.79, 8.04, 28.91], [2.61, 2.58, 28.07], [-1.78, 8.09, 25.47], [2.36, 2.58, 24.71], [-1.85, 10.16, 21.77], [1.83, 4.68, 22.27], [0.42, 1.9, 31.41], [6.29, 5.99, 30.43], [-6.19, 6.67, 28.91], [5.55, 8.03, 28.07], [-6.2, 6.64, 25.3], [5.54, 8.06, 24.76], [0.64, 1.66, 22.35], [-2.38, 3.32, 22.34], [3.35, 7.35, 31.41], [1.89, 4.62, 30.43], [4.08, 5.31, 28.91], [1.14, 6.67, 28.07], [4.12, 5.21, 25.45], [1.18, 6.69, 24.74], [3.46, 7.3, 23.0], [0.83, 8.75, 22.25]], "largest_force_eV_per_A": 0.044}, "notes_on_the_results": {"warnings": ["The joined cell has rearranged, moving an atom of Pd in BaPd by 1.4 Å, and another search could end elsewhere."]}, "run_times": ["structure search with the learned potential PET-MAD and D3 (136 atoms): 561 s on 16 vCPUs (AMD EPYC).", "r²SCAN+rVV10 relaxation of a slab in our DFT code, 6 runs (96 to 136 atoms): 79 to 293 s each on 16 vCPUs (AMD EPYC).", "r²SCAN+rVV10 single point of a slab in our DFT code, 6 runs (96 to 136 atoms): 47 to 376 s each on 16 vCPUs (AMD EPYC, Intel Xeon).", "r²SCAN+rVV10 relaxation of a slab in our DFT code (40 atoms): 47 s on 16 vCPUs (AMD EPYC).", "r²SCAN+rVV10 single point of a slab in our DFT code (40 atoms): 192 s on 16 vCPUs (AMD EPYC)."]}